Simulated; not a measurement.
{"formula": "Zr6MnIr5", "space_group": "Cmmm", "property": "orbital make-up of the electronic states", "method": {"name": "r²SCAN, with Löwdin's projections of the states", "program": "our DFT code", "known_error": "In our tests on 61 crystals, our DFT code and VASP agreed within 0.05 eV on a centre and 1 point on a share nine times in ten, but another choice of orbitals often changes a share by 10 to 60% of itself, and typically moves a centre by 0.1 eV, or by 0.3 for an early metal's d and 0.7 for a metal's p."}, "notes": ["Our DFT code projects the states on free atoms' orbitals, made orthogonal by Löwdin's method, and our own script averages over energy, so counts and shares are approximate.", "A shell's centre is the mean energy of the middle 80% of its filled states, over all its element's atoms, and its marks are the means around their 10% and 90% points. Its count includes its share of the bonds, so a formally empty shell has one too.", "Energies are from the Fermi level, and states are counted down to −12 eV, or −17 for Zr 4d. A shell may have gaps between its marks, so its centre is a mean and needn't be a level. Weight in a distant band can pull a mark far out, and the centre too.", "Densities of states are of both spins, and are converged to about 5%, except beside narrow peaks and in dips. Those at the Fermi level are averaged over about 0.1 eV, so beside a steep edge they take in its tail.", "The rest of the states lies in shells that aren't named, such as most elements' outer s, or in no orbital, as between the atoms. Most metals' empty p shells aren't projected on, so their neighbours' counts and shares take in part of that weight.", "These states are calculated without spin–orbit coupling, which would split Ir 5d.", "The remaining notes are on the crystal's structure and ground state.", "r²SCAN can give a metal moments that are too large, or that the real one lacks, and can choose the wrong order."], "structure": {"cell": {"a": 4.618, "b": 13.862, "c": 6.681}, "sites": [["Zr", "4k", 0, 0, 0.2505], ["Zr", "8n", 0, 0.3332, 0.2495], ["Mn", "2b", 0.5, 0, 0], ["Ir", "2c", 0.5, 0, 0.5], ["Ir", "4i", 0, 0.1637, 0], ["Ir", "4j", 0, 0.1706, 0.5]], "relaxed_in": "r²SCAN", "starting_structure": "a calculated one from the Alexandria database"}, "values": {"filled_shells": {"Zr 4d": {"electrons_per_atom": 3.0, "centre_eV": -3.15, "lower_mark_eV": -5.3, "upper_mark_eV": -0.5}, "Mn 3d": {"electrons_per_atom": 5.8, "centre_eV": -2.16, "lower_mark_eV": -3.8, "upper_mark_eV": -0.3}, "Ir 5d": {"electrons_per_atom": 8.0, "centre_eV": -3.49, "lower_mark_eV": -4.9, "upper_mark_eV": -1.7}}, "states_at_the_fermi_level_per_eV_per_atom": 0.74, "mean_states_per_eV_per_atom_in_ranges_from_the_fermi_level": {"−1.5 to 0 eV": 0.55, "−0.3 to 0 eV": 0.8, "0 to 0.3 eV": 0.75, "0 to 1.5 eV": 1.1}, "shares_at_the_fermi_level_percent": {"Zr 4d": 39, "Ir 5d": 33, "Mn 3d": 14, "the rest": 15}, "states_at_the_fermi_level_per_eV_per_atom_of_its_element": {"Zr 4d": 0.57, "Mn 3d": 1.21, "Ir 5d": 0.59}}, "ground_state": {"method": "r²SCAN", "program": "our DFT code", "energy_above_hull_meV_per_atom": 117, "magnetic_order": "antiferromagnetic"}, "notes_on_the_results": {"notes": ["Within 1.5 eV of the Fermi level the density of states, per eV and atom and averaged over about 0.1 eV, is highest (1.34) at +1.20 eV. Within 1.5 eV of the Fermi level it is lowest (0.30) at −0.90 eV."]}, "run_times": {"this_property": ["Our DFT code, r²SCAN single point with density of states (24 atoms, 144 k-points, 700-point k-mesh for the density of states, spin-polarised): 4.2 min on 16 vCPUs (Intel Xeon)."]}}